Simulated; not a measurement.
{"formula": "Cu5AlGe", "space_group": "P4/mmm", "property": "optical response and colour of a metal", "method": {"name": "r²SCAN", "program": "dft", "known_error": "In our tests on 21 metals, its reflectance near 633 nm missed the measured one by 4 percentage points in the median, but by 19 to 28 in copper, TiN and AuAl₂, and in an earlier test by 38 in VN."}, "notes": ["The spectrum is that of independent particles, without local fields or spin–orbit coupling. The free electrons' damping isn't calculated, but taken as 0.1 eV. The transitions between bands are smeared by 0.1 eV, and their lifetimes, which would smooth peaks and dips, are left out.", "A reflectance is a flat surface's at normal incidence, and the colour is that of its mirror reflection in daylight. They and ε are means over polarisations. The film is free-standing and has that mean ε, and the sunlight is AM1.5G. The sphere is far smaller than the wavelength, and a value for a range is a mean over photon energy. The dip is the lowest clear local minimum from 390 to 750 nm, and its place is only rough.", "r²SCAN puts the filled d bands of Cu too high, so any transitions from them begin too low, in a true metal by some tenths of an eV.", "The lowest plasmon is taken as the first energy at which ε₁ rises through zero with an ε₂ under 2, or under 5 if that zero is sharp. The strongest peak of energy loss can lie far higher. Over 8 eV ε₁ often grazes zero, so the plasmon can be many eV wide, and another zero could have counted. Its energy hasn't been tested against measurement."], "values": {"unscreened_plasma_energy_of_free_electrons_eV": 8.04, "least_unscreened_plasma_energy_over_polarisations_eV": 7.6, "polarisation_of_plasmon_and_onset": "none, as they are those of the mean ε", "lowest_plasmon_eV": 15.5, "interband_onset_eV": null, "reflectance_percent": {"450 nm": 55, "550 nm": 60, "633 nm": 77, "650 nm": 80}, "permittivity_at_633_nm": {"ε1": -12, "ε2": 7.1}, "dip_in_reflectance": {"wavelength_nm": 400, "reflectance_percent": 44}, "interband_ε2": {"0.5 eV": 32, "0.75 eV": 24, "1 eV": 24, "1.25 eV": 18, "1.5 eV": 11, "2 eV": 6.4, "3 eV": 7.7, "5 eV": 7.0}, "plasmonic_quality_−ε1/ε2_at_633_nm": 1.7, "colour_CIELAB": {"L*": 83, "a*": 7, "b*": 8, "C*": 10}, "sunlight_absorbed_by_an_opaque_piece_percent": 24, "daylight_through_a_10_nm_film_percent": 40, "width_of_hyperbolic_range_eV": 0.0, "absorption_of_a_small_sphere_in_water_um2_per_um3": {"400 to 700 nm": 26, "700 to 1350 nm": 2.0}, "mean_interband_ε2_from_800_to_2500_nm": 21}, "structure": {"cell": {"a": 3.854, "c": 6.245}, "sites": [["Cu", "1a", 0, 0, 0], ["Cu", "4i", 0, 0.5, 0.2667], ["Al", "1c", 0.5, 0.5, 0], ["Ge", "1b", 0, 0, 0.5]], "relaxed_in": "r²SCAN", "starting_structure": "a calculated one from the Alexandria database"}, "ground_state": {"method": "r²SCAN", "program": "dft", "energy_above_hull_meV_per_atom": 102, "magnetic_order": "none"}, "notes_on_the_results": {"notes": ["The free electrons' plasma energy is 8.04 eV (8.3 across c and 7.6 along c). With the transitions between bands, the lowest plasmon lies at 15.50 eV, where the mean ε₁ rises through zero and ε₂, with the free electrons' part, is 0.87.", "Up to 8 eV, the mean ε₂ of the transitions between bands has a local peak of 9.6 at 2.5 eV. It is already over 1 at 0.3 eV, the lowest energy that is looked at, so no onset is given. A clear window, in which it stays under 1 just above the plasmon, is looked for only where the plasmon lies under 5 eV.", "The absorption of a small sphere of it in water has no strong, clear peak between 0.5 and 5 eV, but rises to 74 μm² per μm³ by 5 eV. The sphere's plasmon needs ε₁ near −3.5 and a small ε₂.", "From 3.77 eV to 4.08 eV, ε₁ is negative for one polarisation and positive for another. But to count as hyperbolic it has to be larger in size than ε₂ in both, and no such range is 0.05 eV wide. Within that stretch it comes nearest at 3.92 eV, where ε is 0.33 + 8.2i across c and −3.8 + 7.2i along c."]}, "run_times": {"this_property": ["r²SCAN single point with independent-particle optics (7 atoms, 640 k-points, 320-point k-mesh for the optics, 88 bands, k·p interpolation between the k-points): 55 s on 4 vCPUs (Intel Xeon)."]}}